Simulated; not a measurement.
{"formula": "ScRhPdSn", "space_group": "F-43m", "property": "Bader charges", "method": {"name": "r²SCAN, with Bader's analysis of the density", "program": "our DFT code", "known_error": "In our tests on over 100 crystals, our DFT code's and VASP's mean charges of an element differed by 0.01 e in the median, and by about 0.3 e at most, in perchlorates, where our DFT code's match a calculation with all the electrons."}, "notes": ["A Bader charge is not an oxidation state: in a salt it's usually smaller, and in an alloy it also counts how the atoms share the space.", "Our own script averages the atoms' charges, and gives any maximum of the density on a bond between two like atoms of a non-metal or metalloid to those atoms.", "Electrons between the atoms, as in an electride, count as an atom's unless the density has a maximum there.", "The values leave out spin–orbit coupling."], "structure": {"cell": {"a": 6.473}, "sites": [["Sc", "4a", 0, 0, 0], ["Rh", "4c", 0.25, 0.25, 0.25], ["Pd", "4d", 0.75, 0.75, 0.75], ["Sn", "4b", 0.5, 0.5, 0.5]], "relaxed_in": "r²SCAN", "starting_structure": "a calculated one from the Alexandria database"}, "values": {"mean_charges_e": {"Sc": 1.61, "Rh": -1.07, "Pd": -0.84, "Sn": 0.3}, "mean_basin_volumes_Å3": {"Sc": 10.2, "Rh": 20.3, "Pd": 19.1, "Sn": 18.2}}, "ground_state": {"method": "r²SCAN", "program": "our DFT code", "energy_above_hull_meV_per_atom": 44, "magnetic_order": "none"}, "run_times": {"this_property": ["Our DFT code, r²SCAN single point with Bader charges (4 atoms, 15×15×15 k-mesh): 16 s on 4 vCPUs (AMD EPYC)."]}}